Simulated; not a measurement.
{"material": "amorphous Al₃₉Hf₃₂Zr₂₉ oxide", "family": "amorphous high-κ oxides", "design": {"base": "Hf", "second": "Zr", "second_percent": 29, "third": "Al", "third_percent": 39, "fourth": null, "fourth_percent": 0, "nitrogen": 0}, "nominal_atomic_percent": {"Al": 13.9, "Hf": 11.41, "O": 64.35, "Zr": 10.34}, "method": "One cell of this glass, which learned potentials quenched from the melt and DFT then relaxed. One cell's values scatter about the glass's. Springs kept the hot anions from pairing. So fast a quench leaves more disorder than a real glass has, and the composition may really crystallise or unmix. VASP then calculated the cells in r²SCAN+rVV10 at one k-point, without spin. A cell counts as relaxed if no force is over 0.15 eV/Å. A learned potential proposes how the ions follow a strain or a field, and directions in which it slides are pinned. That can leave one cell's modulus a fifth too high. The moduli are Voigt's averages, an upper bound. Neighbours are counted within 1.32 times the cation's usual distance to its three nearest anions, and their means are over the cations. The mean bond length averages each kind of bond's median. The formation energy is from the elements' crystals and molecules, whose runs had their own cutoff and k-meshes, with no correction. The electrons' responses are plain r²SCAN's. The spectrum is of independent electrons on a finer mesh, with the empty bands raised by HSE06's shift. Tauc's line is fitted where α is 30,000 to 200,000 per cm, and no gap is given where it ends well below the cells' lowest transitions. The index is at 633 nm, from ε∞ in a finite field, with that spectrum's dispersion.", "check_against_measurements": {"summary": "Against measurements on dense films and bulk glasses of oxides and oxynitrides, this method's mean error, and its root-mean-square error in a change, were: density 1% low and 5% (45 cases); Young's modulus 18% low and 21% (29 cases); index 1% high and 3% (34 cases); dielectric constant κ 3% low and 37% (76 cases); Tauc gap 13% low and 23% (31 cases, and 1 with no value). Over amorphous materials of all sorts, they were 1% high and 2% for 50 bond lengths, and 1% high and 13% for 53 coordination numbers. No formation energy or thermal conductivity was compared.", "properties": {"density": {"bar": "met", "least_change_taken_as_resolved": "12%"}, "Young's modulus": {"bar": "missed, with an error in a change of 21% (23% among films), against a bar of 11% and 64% for predicting no change", "least_change_taken_as_resolved": "26%"}, "refractive index": {"bar": "missed, with an error in a change of 4.1% among films, against a bar of 3.5% and 19% for predicting no change", "least_change_taken_as_resolved": "7%"}, "dielectric constant κ": {"bar": "missed, with an error in a change of 37% (45% among films), against a bar of 15% and 90% for predicting no change", "least_change_taken_as_resolved": "57%"}, "Tauc gap": {"bar": "missed, with an error in a change of 23%, against a bar of 9% and 39% for predicting no change", "least_change_taken_as_resolved": "26%"}, "mean bond length": {"bar": "missed, with an error in a change of 2.7% among films, against a bar of 2% and 22% for predicting no change", "least_change_taken_as_resolved": "4%"}, "mean coordination number": {"bar": "missed, with an error in a change of 13% (15% among films), against a bar of 10% and 69% for predicting no change", "least_change_taken_as_resolved": "17%"}}}, "atoms_in_the_cell": {"Al": 14, "Hf": 12, "O": 65, "Zr": 10}, "density_g_per_cm3": 5.908, "youngs_modulus_gpa": 133.183, "mean_coordination": 5.611, "mean_bond_length_angstrom": 2.015, "formation_energy_ev_per_atom": -3.486, "static_dielectric_constant": 14.724, "refractive_index": 1.939, "tauc_gap_ev": 5.417, "bulk_modulus_gpa": 108.194, "shear_modulus_gpa": 51.428, "electronic_dielectric_constant": 3.661, "hse06_gap_between_levels_at_gamma_ev": 5.326, "failures": [], "structure_from_the_learned_potential": {"cubic_cell_side_angstrom": 10.806, "positions_angstrom": {"Al": [[2.208, 2.243, 5.937], [5.831, 7.079, 5.846], [8.59, 3.101, 2.638], [10.293, 10.392, 7.291], [3.519, 1.787, 0.507], [8.917, 1.355, 9.424], [3.273, 5.409, 2.723], [4.321, 2.76, 3.735], [4.445, 0.362, 2.472], [2.563, 9.053, 7.335], [2.254, 7.848, 4.664], [9.918, 1.872, 5.058], [3.918, 1.057, 7.993], [9.351, 7.188, 0.699]], "Hf": [[6.966, 9.593, 7.782], [9.141, 4.348, 9.305], [0.911, 2.385, 9.275], [1.503, 5.622, 7.681], [0.64, 4.985, 4.666], [8.296, 4.351, 5.656], [4.235, 9.7, 10.232], [3.565, 6.345, 9.945], [4.779, 10.413, 5.375], [7.352, 9.966, 1.126], [0.991, 8.009, 9.456], [1.116, 2.282, 2.435]], "O": [[7.629, 2.859, 9.142], [8.795, 5.864, 10.507], [3.148, 8.947, 5.71], [5.721, 5.506, 10.236], [3.32, 0.773, 6.101], [4.433, 1.08, 9.845], [10.254, 3.186, 2.101], [2.672, 8.372, 10.566], [9.013, 9.193, 7.478], [1.813, 4.504, 3.062], [7.898, 4.587, 3.534], [3.602, 3.211, 5.265], [6.849, 9.359, 3.045], [5.974, 7.098, 4.097], [9.558, 7.067, 2.402], [10.01, 3.631, 4.762], [7.352, 7.519, 8.213], [7.326, 3.243, 1.283], [2.3, 2.073, 7.826], [9.992, 0.172, 5.636], [4.619, 6.039, 6.392], [8.705, 1.612, 3.704], [1.031, 1.949, 4.562], [2.528, 7.436, 8.069], [10.65, 6.877, 8.053], [4.796, 7.768, 9.317], [1.513, 6.115, 9.897], [5.078, 2.571, 7.929], [0.809, 0.414, 2.006], [1.513, 6.555, 5.667], [10.737, 8.279, 0.341], [6.38, 3.655, 6.015], [7.394, 6.266, 5.816], [4.795, 3.11, 0.496], [3.306, 10.164, 8.462], [6.739, 6.558, 1.79], [1.887, 2.388, 0.217], [4.241, 9.667, 3.425], [3.32, 2.001, 2.436], [9.138, 9.999, 2.324], [0.301, 4.163, 8.619], [5.896, 0.652, 1.386], [1.473, 4.067, 6.248], [5.101, 1.203, 3.98], [0.878, 9.395, 7.753], [7.908, 0.56, 8.189], [3.457, 10.79, 1.005], [6.336, 9.726, 9.668], [8.756, 5.076, 7.519], [3.304, 6.97, 3.531], [3.933, 6.027, 1.201], [3.297, 4.889, 8.449], [5.786, 8.757, 6.288], [6.978, 0.192, 5.574], [5.515, 8.702, 0.849], [9.903, 2.656, 10.175], [9.704, 6.033, 5.109], [1.06, 8.623, 3.667], [8.715, 2.449, 6.399], [5.432, 0.227, 7.358], [8.155, 8.371, 0.209], [4.705, 4.347, 3.044], [8.645, 8.38, 4.955], [10.475, 0.837, 8.583], [8.084, 0.749, 0.056]], "Zr": [[8.051, 6.737, 3.67], [5.916, 4.763, 1.352], [0.212, 9.377, 2.128], [6.33, 1.97, 10.61], [6.621, 7.344, 10.094], [6.84, 1.833, 6.992], [4.485, 4.178, 6.835], [9.007, 7.214, 6.845], [5.022, 7.945, 2.639], [8.327, 10.256, 4.272]]}}, "structure_relaxed_by_dft": {"cubic_cell_side_angstrom": 10.792, "positions_angstrom": {"Al": [[2.197, 2.244, 5.93], [5.82, 7.062, 5.836], [8.576, 3.094, 2.625], [10.283, 10.372, 7.28], [3.515, 1.784, 0.515], [8.91, 1.36, 9.412], [3.269, 5.404, 2.715], [4.329, 2.762, 3.738], [4.433, 0.363, 2.476], [2.57, 9.029, 7.328], [2.254, 7.838, 4.657], [9.914, 1.869, 5.052], [3.902, 1.055, 7.978], [9.336, 7.18, 0.702]], "Hf": [[6.955, 9.579, 7.781], [9.146, 4.35, 9.288], [0.907, 2.378, 9.281], [1.505, 5.612, 7.663], [0.634, 4.985, 4.648], [8.282, 4.336, 5.653], [4.228, 9.692, 10.221], [3.565, 6.342, 9.918], [4.781, 10.403, 5.367], [7.341, 9.96, 1.118], [0.985, 7.99, 9.442], [1.118, 2.291, 2.412]], "O": [[7.631, 2.861, 9.121], [8.772, 5.867, 10.485], [3.156, 8.928, 5.706], [5.702, 5.494, 10.209], [3.326, 0.783, 6.098], [4.401, 1.08, 9.83], [10.242, 3.206, 2.103], [2.67, 8.36, 10.549], [9.001, 9.184, 7.484], [1.815, 4.493, 3.052], [7.892, 4.568, 3.53], [3.597, 3.207, 5.258], [6.821, 9.358, 3.045], [5.969, 7.074, 4.088], [9.554, 7.065, 2.402], [10.004, 3.627, 4.773], [7.339, 7.511, 8.205], [7.315, 3.235, 1.274], [2.289, 2.083, 7.819], [9.973, 0.165, 5.628], [4.596, 6.032, 6.38], [8.692, 1.613, 3.699], [1.025, 1.938, 4.556], [2.537, 7.419, 8.067], [10.643, 6.859, 8.027], [4.803, 7.775, 9.303], [1.508, 6.1, 9.873], [5.075, 2.562, 7.938], [0.789, 0.418, 1.994], [1.509, 6.55, 5.654], [10.717, 8.271, 0.334], [6.364, 3.645, 6.002], [7.38, 6.249, 5.81], [4.788, 3.102, 0.497], [3.302, 10.148, 8.445], [6.736, 6.55, 1.772], [1.879, 2.394, 0.244], [4.227, 9.656, 3.426], [3.322, 1.997, 2.447], [9.12, 9.982, 2.316], [0.309, 4.147, 8.604], [5.873, 0.652, 1.372], [1.477, 4.065, 6.232], [5.11, 1.203, 3.976], [0.88, 9.371, 7.728], [7.89, 0.561, 8.195], [3.446, 10.774, 1.013], [6.329, 9.748, 9.676], [8.742, 5.074, 7.512], [3.299, 6.969, 3.516], [3.92, 6.009, 1.188], [3.298, 4.873, 8.443], [5.795, 8.742, 6.268], [6.965, 0.191, 5.573], [5.512, 8.684, 0.843], [9.895, 2.652, 10.172], [9.686, 6.023, 5.104], [1.055, 8.624, 3.678], [8.71, 2.438, 6.398], [5.423, 0.221, 7.352], [8.148, 8.368, 0.207], [4.702, 4.344, 3.039], [8.629, 8.366, 4.949], [10.463, 0.831, 8.573], [8.079, 0.754, 0.059]], "Zr": [[8.041, 6.719, 3.666], [5.902, 4.75, 1.34], [0.215, 9.357, 2.121], [6.318, 1.955, 10.574], [6.618, 7.325, 10.092], [6.829, 1.828, 6.99], [4.477, 4.169, 6.833], [8.993, 7.205, 6.833], [5.019, 7.946, 2.64], [8.314, 10.245, 4.265]]}}, "run_times": ["melt and quench on the learned potential PET-MAD-S 1.6 (with VASP's single points, to correct its pressure), 6 runs (98 to 101 atoms): 4,342 to 7,848 s each on 4 vCPUs (AMD EPYC, Intel Xeon).", "r²SCAN+rVV10 relaxation in VASP, 6 runs (98 to 101 atoms): 207 to 671 s each on 16 vCPUs (AMD EPYC, Intel Xeon).", "r²SCAN response to a field in VASP, 4 runs (98 to 101 atoms): 1,337 to 1,699 s each on 16 vCPUs (AMD EPYC, Intel Xeon).", "r²SCAN+rVV10 force constants in VASP, 4 runs (98 to 101 atoms): 608 to 865 s each on 16 vCPUs (AMD EPYC, Intel Xeon).", "r²SCAN+rVV10 elastic constants in VASP, 6 runs (98 to 101 atoms): 956 to 2,404 s each on 16 vCPUs (AMD EPYC).", "HSE06 levels in VASP, 4 runs (98 to 101 atoms): 151 to 313 s each on 16 vCPUs (AMD EPYC, Intel Xeon).", "r²SCAN optical spectrum in VASP, 4 runs (98 to 101 atoms): 554 to 1,059 s each on 16 vCPUs (AMD EPYC, Intel Xeon)."]}